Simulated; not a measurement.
{"formula": "Be2SnGeAs4", "space_group": "I-4", "property": "Pockels effect", "method": {"name": "r²SCAN perturbation theory for χ⁽²⁾, the Raman tensors, the Born charges and the vibrations at Γ, in a clamped cell at 0 K and at low optical frequency", "program": "The DFT code, with our own scripts for combining those by Veithen, Gonze and Ghosez's formula", "known_error": "In our tests on three crystals whose gaps in r²SCAN are under 1.5 eV, CdSe's r was 0.9 times the measured one, GaAs's 1.4 times, and CuCl's had the wrong sign."}, "notes": ["r is in Voigt's notation, with x, y and z along a, b and c. Symmetry gives the entries that aren't listed, and all change sign in the inverted crystal.", "Each largest value is over all polarisations of the light and directions of the field. The field's sense, which isn't given, is the one that makes r positive, and its parts' signs follow that.", "A field E changes the refractive index n by −n³rE/2.", "The values leave out spin–orbit coupling.", "The remaining notes are on the crystal's structure and ground state.", "With spin–orbit coupling a gap in r²SCAN is usually too narrow, so it needn't be nearer the real one than the gap without."], "values": {"largest_r_pm_per_V": 1.48, "largest_n3r_pm_per_V": 57.6, "largest_n3r_over_the_permittivity_along_the_field_pm_per_V": 4.49, "of_the_largest_r": {"light_polarised": "at θ = 69° from z and φ = −41° from x", "field": "at θ = 31° from z and φ = −34° from x", "electrons_part_pm_per_V": 1.78, "ions_part_pm_per_V": -0.29, "clamped_permittivity_along_the_field": 12.8, "vibrations_that_give_most": [{"frequency_cm-1": 122, "part_pm_per_V": 0.36, "kinetic_energy": "47% on As and 45% on Sn"}, {"frequency_cm-1": 256, "part_pm_per_V": -0.3, "kinetic_energy": "52% on As and 47% on Ge"}, {"frequency_cm-1": 142, "part_pm_per_V": 0.28, "kinetic_energy": "64% on As and 30% on Ge"}]}, "r_pm_per_V": {"r63": -1.45, "r41": -1.09, "r51": 0.29, "r13": 0.21}, "electrons_parts_pm_per_V": {"r63": -1.59, "r41": -1.65, "r51": 0.29, "r13": 0.28}, "ions_parts_pm_per_V": {"r63": 0.13, "r41": 0.56, "r51": 0.01, "r13": -0.07}, "refractive_indices_for_light_polarised": {"across c": 3.394, "along c": 3.329}}, "structure": {"cell": {"a": 5.509, "c": 11.079}, "sites": [["Be", "2a", 0, 0, 0], ["Be", "2c", 0, 0.5, 0.25], ["Sn", "2b", 0, 0, 0.5], ["Ge", "2d", 0, 0.5, 0.75], ["As", "8g", 0.21, 0.2363, 0.1298]], "relaxed_in": "r²SCAN", "starting_structure": "a calculated one from the Open Quantum Materials Database"}, "ground_state": {"method": "r²SCAN", "program": "dft", "energy_above_hull_meV_per_atom": 11, "magnetic_order": "none"}, "notes_on_the_results": {"notes": ["The electrons' response keeps r²SCAN's own gap, which is about 1.0 eV on its k-mesh, though a mesh can miss the band edges. The cell is clamped, as above its acoustic resonances, so the part that a piezoelectric strain adds is left out.", "The product n³r is largest for about the same light and field as r.", "The ratio of n³r to the clamped permittivity along the field is largest for about the same light and field as n³r.", "The remaining notes are on the crystal's structure and ground state.", "At its size, the gap in r²SCAN is typically 20 to 40% too narrow, by our tests, and can be under half the real one."]}, "run_times": {"this_property": ["r²SCAN DFPT Raman tensors and χ⁽²⁾ with their ground state (8 atoms, 4×4×4 k-mesh, 11×11×11 k-mesh for the density and further k-points of its own for the field's response): 8.2 min on 16 vCPUs (AMD EPYC).", "r²SCAN DFPT Γ-point phonons, permittivity and Born charges with their ground state (8 atoms, 128 k-points, 432-point k-mesh for the density and further k-points of its own for the field's response): 59 s on 16 vCPUs (AMD EPYC).", "Together these used 2.4 vCPU-hours."]}}